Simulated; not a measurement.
{"formula": "SrCa2LaSe4", "space_group": "P2/m", "property": "Bader charges", "method": {"name": "r²SCAN+rVV10, with Bader's analysis of the density", "program": "our DFT code", "known_error": "In our tests on over 100 crystals, our DFT code's and VASP's mean charges of an element differed by 0.01 e in the median, and by about 0.3 e at most, in perchlorates, where our DFT code's match a calculation with all the electrons."}, "notes": ["A Bader charge is not an oxidation state: in a salt it's usually smaller, and in an alloy it also counts how the atoms share the space.", "Our own script averages the atoms' charges, and gives any maximum of the density on a bond between two like atoms of a non-metal or metalloid to those atoms.", "Electrons between the atoms, as in an electride, count as an atom's unless the density has a maximum there."], "values": {"mean_charges_e": {"Sr": 1.45, "Ca": 1.47, "La": 1.66, "Se": -1.51}, "mean_basin_volumes_Å3": {"Sr": 18.9, "Ca": 14.0, "La": 23.4, "Se": 37.1}}, "structure": {"cell": {"a": 7.382, "b": 4.245, "c": 7.399, "beta": 109.37}, "sites": [["Sr", "1a", 0, 0, 0], ["Ca", "1e", 0.5, 0.5, 0], ["Ca", "1g", 0.5, 0, 0.5], ["La", "1f", 0, 0.5, 0.5], ["Se", "2m", 0.2612, 0, 0.7523], ["Se", "2n", 0.2616, 0.5, 0.257]], "relaxed_in": "r²SCAN+rVV10", "starting_structure": "a calculated one from the Alexandria database"}, "ground_state": {"method": "r²SCAN+rVV10", "program": "our DFT code", "energy_above_hull_meV_per_atom": 46, "magnetic_order": "none"}, "run_times": {"this_property": ["Our DFT code, r²SCAN+rVV10 single point with Bader charges (8 atoms, 384 k-points): 16 s on 16 vCPUs (AMD EPYC)."]}}